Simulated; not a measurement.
{"formula": "TmNiSb", "space_group": "F-43m", "property": "shifts of the vibrations at Γ with pressure", "method": {"name": "harmonic modes at Γ, from force constants by perturbation theory in r²SCAN, in cells with 1% less and more volume, with the shape and atoms relaxed", "program": "Our DFT code, with our own scripts for the modes and their slopes", "known_error": "In our tests on 14 insulators without moments, half of 62 measured slopes, all under 10 cm⁻¹ per GPa, were met within 0.4, and nine in ten within 1.1."}, "notes": ["A Grüneisen parameter is −d ln ν/d ln V, and a slope is that times the frequency over the bulk modulus, both at zero pressure and 0 K.", "In our tests, two codes' Grüneisen parameters differed by up to 0.15 for lines above 170 cm⁻¹, and mostly by up to 0.4 for those from 90 to 150, and none under 90 was compared. For a line near 90 cm⁻¹ that pressure softens fast, they were −5.9 and −4.4.", "Polar modes are taken at their transverse frequencies.", "Our tests of these vibrations against measurement had no crystal with a partly filled 4f shell in the core.", "The values leave out spin–orbit coupling.", "The remaining notes are on the crystal's structure and ground state.", "Tm is calculated as trivalent, with its 4f electrons held in the core, so their moment and levels are left out. Its PAW file is pslibrary's, regenerated with an added f projector that was set by agreement with VASP.", "Tm's empty 4f level may really lie below the conduction band, and narrow the gap.", "The ground state's values with spin–orbit coupling are our DFT code's without it, plus the changes that VASP finds in r²SCAN, since our DFT code can't add it with our PAW files that hold 4f electrons in the core."], "caution": "The crystal's structure or ground state is in some doubt; see the notes after the results.", "values": {"highest_mode_slope_cm-1_per_GPa": 3.6, "highest_mode_gruneisen_parameter": 2.09, "least_gruneisen_parameter_of_modes_from_50_cm-1": 1.7, "modes": [{"frequency_cm-1": 162, "symmetry": "T2", "allowed_in": "Raman and infrared", "gruneisen_parameter": 1.7, "slope_cm-1_per_GPa": 2.6, "kinetic_energy_and_motion": "Sb 54%, Tm 45%"}, {"frequency_cm-1": 182, "symmetry": "T2", "allowed_in": "Raman and infrared", "gruneisen_parameter": 2.09, "slope_cm-1_per_GPa": 3.6, "kinetic_energy_and_motion": "Ni 83%; stretches Ni–Sb"}], "bulk_modulus_GPa": 104}, "structure": {"cell": {"a": 6.247}, "sites": [["Tm", "4a", 0, 0, 0], ["Ni", "4c", 0.25, 0.25, 0.25], ["Sb", "4b", 0.5, 0.5, 0.5]], "relaxed_in": "r²SCAN", "starting_structure": "a measured one from the Crystallography Open Database"}, "ground_state": {"method": "r²SCAN", "program": "our DFT code", "energy_above_hull_meV_per_atom": 0, "magnetic_order_without_4f_moments": "none"}, "notes_on_the_results": {"notes": ["A separate calculation of its harmonic spectrum, by frozen waves, found no imaginary mode at its own wavevectors.", "The remaining notes are on the crystal's structure and ground state.", "Without spin–orbit coupling, a narrow gap in r²SCAN of a compound of Sb, Te, Hg or Tl can be too wide as well as too narrow."]}, "run_times": {"this_property": ["Our DFT code, r²SCAN relaxation in a fixed cell, 3 runs (3 atoms, 9×9×9 k-mesh, 1 step): 7 to 9 s each on 4 vCPUs (AMD EPYC), summing to 25 s.", "Our DFT code, r²SCAN DFPT Γ-point phonons with their ground state, 3 runs (3 atoms, 7×7×7 k-mesh): 70 to 91 s each on 4 vCPUs (Intel Xeon), summing to 4.1 min.", "Together these used 18 vCPU-minutes."]}}